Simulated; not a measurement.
{"formula": "HgIn2Te4", "space_group": "I-42m", "property": "permittivity and refractive index", "units": {}, "notes": ["Two orderings of Hg and In have been reported. This is the one in I-42m, and the one in I-4 is calculated apart.", "A method without structure_from relaxed the crystal itself. Its time sums all of its runs on this crystal, with any search of magnetic orders. A method with structure_from starts from that ground state, whose runs its time leaves out, and so does one with relaxed_again_from, which then relaxes the crystal by its own method. Runs on elements and free atoms, which many crystals share, are mostly left out too. Machines differ, so like runs' times can differ severalfold. K-points are counted before symmetry."], "notes_on_several_methods": [{"methods": ["B3LYP", "HSE06+D3", "PBE0", "r²SCAN0", "r²SCANh"], "note": "The force constants come from a coarser k-mesh than usual, and are corrected by the change that r²SCAN shows between the two."}], "caution": "Some of these results are doubtful; see the notes after them.", "calculated": {"the local density approximation": [{"method": "LDA", "program": "dft", "structure_from": "LDA", "calculation": "the dielectric response", "qualified_as": {"refractive index": "of the electrons alone, at long wavelengths", "birefringence": "of the electrons alone, at long wavelengths; in size"}, "caution": "Some of these results are doubtful; see the notes after them.", "values": {"static permittivity": 17.1, "electronic permittivity": 13.2, "refractive index": 3.63, "birefringence": 0.0994}, "details": {"static permittivity": "a mean over directions, with 16.9 along a and 17.5 along c of the calculated I-42m cell", "electronic permittivity": "a mean over directions, with 13.4 along a and 12.7 along c of the calculated I-42m cell", "refractive index": "a mean over directions, with 3.66 along a and 3.57 along c of the calculated I-42m cell"}, "vCPU_hours": 6.6, "longest_run": "LDA DFPT Γ-point phonons, permittivity and Born charges with their ground state (7 atoms, 200 k-points, 5,280-point non-uniform k-mesh for the field's response in a reduced basis): 12 min on 32 vCPUs (AMD EPYC)", "notes_on_the_results": {"notes": ["In LDA, whose gaps are usually too narrow, the least direct gap is only 0.35 eV, so the index and the figures that follow from it may be too large."]}}], "GGAs": [{"method": "PBE", "program": "dft", "structure_from": "PBE", "calculation": "the dielectric response", "qualified_as": {"refractive index": "of the electrons alone, at long wavelengths", "birefringence": "of the electrons alone, at long wavelengths; in size"}, "caution": "Some of these results are doubtful; see the notes after them.", "values": {"static permittivity": 16.8, "electronic permittivity": 11.6, "refractive index": 3.41, "birefringence": 0.079}, "details": {"static permittivity": "a mean over directions, with 16 along a and 18.3 along c of the calculated I-42m cell", "electronic permittivity": "a mean over directions, with 11.8 along a and 11.3 along c of the calculated I-42m cell", "refractive index": "a mean over directions, with 3.43 along a and 3.36 along c of the calculated I-42m cell"}, "vCPU_hours": 0.8, "longest_run": "PBE DFPT Γ-point phonons, permittivity and Born charges with their ground state (7 atoms, 147 k-points, 1,560-point non-uniform k-mesh for the field's response in a reduced basis): 3.0 min on 16 vCPUs (AMD EPYC)", "notes_on_the_results": {"notes": ["In PBE, whose gaps are usually too narrow, the least direct gap is only 0.43 eV, so the index and the figures that follow from it may be too large."]}}, {"method": "PBEsol", "program": "dft", "structure_from": "PBEsol", "calculation": "the dielectric response", "qualified_as": {"refractive index": "of the electrons alone, at long wavelengths", "birefringence": "of the electrons alone, at long wavelengths; in size"}, "caution": "Some of these results are doubtful; see the notes after them.", "values": {"static permittivity": 16.9, "electronic permittivity": 12.6, "refractive index": 3.55, "birefringence": 0.0904}, "details": {"static permittivity": "a mean over directions, with 16.5 along a and 17.6 along c of the calculated I-42m cell", "electronic permittivity": "a mean over directions, with 12.8 along a and 12.2 along c of the calculated I-42m cell", "refractive index": "a mean over directions, with 3.58 along a and 3.49 along c of the calculated I-42m cell"}, "vCPU_hours": 1.1, "longest_run": "PBEsol DFPT Γ-point phonons, permittivity and Born charges with their ground state (7 atoms, 144 k-points, 12×12×12 non-uniform k-mesh for the field's response in a reduced basis): 4.2 min on 16 vCPUs (AMD EPYC)", "notes_on_the_results": {"notes": ["In PBEsol, whose gaps are usually too narrow, the least direct gap is only 0.40 eV, so the index and the figures that follow from it may be too large."]}}, {"method": "PBEsol", "program": "dft", "structure_from": "r²SCAN+rVV10", "calculation": "the electrons' response", "qualified_as": {"electronic permittivity": "on the structure from r²SCAN+rVV10", "refractive index": "on the structure from r²SCAN+rVV10, of the electrons alone, at long wavelengths", "birefringence": "on the structure from r²SCAN+rVV10, of the electrons alone, at long wavelengths; in size"}, "values": {"electronic permittivity": 12.0, "refractive index": 3.46, "birefringence": 0.0693}, "details": {"electronic permittivity": "a mean over directions, with 12.1 along a and 11.7 along c of the calculated I-42m cell", "refractive index": "a mean over directions, with 3.48 along a and 3.41 along c of the calculated I-42m cell"}, "vCPU_hours": 0.46, "longest_run": "PBEsol DFPT permittivity and Born charges with their ground state (7 atoms, 5×5×5 k-mesh, 10×10×10 k-mesh for the field's response in a reduced basis): 1.7 min on 16 vCPUs (AMD EPYC)"}, {"method": "revPBE", "program": "dft", "structure_from": "revPBE", "calculation": "the dielectric response", "qualified_as": {"refractive index": "of the electrons alone, at long wavelengths", "birefringence": "of the electrons alone, at long wavelengths; in size"}, "caution": "Some of these results are doubtful; see the notes after them.", "values": {"static permittivity": 16.6, "electronic permittivity": 10.8, "refractive index": 3.28, "birefringence": 0.058}, "details": {"static permittivity": "a mean over directions, with 15.5 along a and 18.8 along c of the calculated I-42m cell", "electronic permittivity": "a mean over directions, with 10.9 along a and 10.5 along c of the calculated I-42m cell", "refractive index": "a mean over directions, with 3.3 along a and 3.24 along c of the calculated I-42m cell"}, "vCPU_hours": 1.3, "longest_run": "revPBE DFPT Γ-point phonons, permittivity and Born charges with their ground state (7 atoms, 147 k-points, 1,560-point non-uniform k-mesh for the field's response in a reduced basis): 4.8 min on 16 vCPUs (AMD EPYC)", "notes_on_the_results": {"notes": ["In revPBE, whose gaps are usually too narrow, the least direct gap is only 0.49 eV, so the index and the figures that follow from it may be too large."]}}, {"method": "RPBE", "program": "dft", "structure_from": "RPBE", "calculation": "the dielectric response", "qualified_as": {"refractive index": "of the electrons alone, at long wavelengths", "birefringence": "of the electrons alone, at long wavelengths; in size"}, "caution": "Some of these results are doubtful; see the notes after them.", "values": {"static permittivity": 16.6, "electronic permittivity": 10.5, "refractive index": 3.24, "birefringence": 0.0508}, "details": {"static permittivity": "a mean over directions, with 15.4 along a and 19.1 along c of the calculated I-42m cell", "electronic permittivity": "a mean over directions, with 10.6 along a and 10.3 along c of the calculated I-42m cell", "refractive index": "a mean over directions, with 3.26 along a and 3.21 along c of the calculated I-42m cell"}, "vCPU_hours": 1.1, "longest_run": "RPBE DFPT Γ-point phonons, permittivity and Born charges with their ground state (7 atoms, 147 k-points, 2,240-point non-uniform k-mesh for the field's response in a reduced basis): 4.2 min on 16 vCPUs (AMD EPYC)", "notes_on_the_results": {"notes": ["In RPBE, whose gaps are usually too narrow, the least direct gap is only 0.50 eV, so the index and the figures that follow from it may be too large."]}}], "GGAs with dispersion forces": [{"method": "PBE+D3", "program": "dft", "structure_from": "PBE+D3", "calculation": "the dielectric response", "qualified_as": {"refractive index": "of the electrons alone, at long wavelengths", "birefringence": "of the electrons alone, at long wavelengths; in size"}, "caution": "Some of these results are doubtful; see the notes after them.", "values": {"static permittivity": 17.0, "electronic permittivity": 12.5, "refractive index": 3.53, "birefringence": 0.0981}, "details": {"static permittivity": "a mean over directions, with 16.6 along a and 18 along c of the calculated I-42m cell", "electronic permittivity": "a mean over directions, with 12.7 along a and 12 along c of the calculated I-42m cell", "refractive index": "a mean over directions, with 3.57 along a and 3.47 along c of the calculated I-42m cell"}, "vCPU_hours": 2.2, "longest_run": "PBE+D3 DFPT Γ-point phonons, permittivity and Born charges with their ground state (7 atoms, 147 k-points, 1,560-point non-uniform k-mesh for the field's response in a reduced basis): 8.2 min on 16 vCPUs (Intel Xeon)", "notes_on_the_results": {"notes": ["In PBE+D3, whose gaps are usually too narrow, the least direct gap is only 0.44 eV, so the index and the figures that follow from it may be too large."]}}, {"method": "revPBE+D3", "program": "dft", "structure_from": "revPBE+D3", "calculation": "the dielectric response", "qualified_as": {"refractive index": "of the electrons alone, at long wavelengths", "birefringence": "of the electrons alone, at long wavelengths; in size"}, "caution": "Some of these results are doubtful; see the notes after them.", "values": {"static permittivity": 16.8, "electronic permittivity": 12.4, "refractive index": 3.53, "birefringence": 0.102}, "details": {"static permittivity": "a mean over directions, with 16.4 along a and 17.7 along c of the calculated I-42m cell", "electronic permittivity": "a mean over directions, with 12.7 along a and 12 along c of the calculated I-42m cell", "refractive index": "a mean over directions, with 3.56 along a and 3.46 along c of the calculated I-42m cell"}, "vCPU_hours": 1.6, "longest_run": "revPBE+D3 DFPT Γ-point phonons, permittivity and Born charges with their ground state (7 atoms, 144 k-points, 10×10×10 non-uniform k-mesh for the field's response in a reduced basis): 6.0 min on 16 vCPUs (Intel Xeon)", "notes_on_the_results": {"notes": ["In revPBE+D3, whose gaps are usually too narrow, the least direct gap is only 0.51 eV, so the index and the figures that follow from it may be too large."]}}], "meta-GGAs": [{"method": "r²SCAN", "program": "dft", "structure_from": "r²SCAN+rVV10", "calculation": "the dielectric response", "qualified_as": {"refractive index": "of the electrons alone, at long wavelengths", "birefringence": "of the electrons alone, at long wavelengths; in size"}, "caution": "Some of these results are doubtful; see the notes after them.", "values": {"electronic permittivity": 9.85, "refractive index": 3.14, "birefringence": 0.0288}, "details": {"electronic permittivity": "a mean over directions, with 9.91 along a and 9.73 along c of the calculated I-42m cell", "refractive index": "a mean over directions, with 3.15 along a and 3.12 along c of the calculated I-42m cell"}, "vCPU_hours": 1.4, "longest_run": "r²SCAN DFPT permittivity and Born charges with their ground state (7 atoms, 5×5×5 k-mesh, 10×10×10 non-uniform k-mesh for the field's response in a reduced basis): 2.6 min on 16 vCPUs (AMD EPYC)", "time_is_shared_with": ["r²SCAN+rVV10"], "notes_on_the_results": {"notes": ["In r²SCAN, whose gaps are usually too narrow, the least direct gap is only 0.86 eV, so the index and the figures that follow from it may be too large."]}}, {"method": "r²SCAN", "program": "dft", "structure_from": "r²SCAN", "calculation": "the dielectric response", "qualified_as": {"refractive index": "of the electrons alone, at long wavelengths", "birefringence": "of the electrons alone, at long wavelengths; in size"}, "caution": "Some of these results are doubtful; see the notes after them.", "values": {"static permittivity": 14.4, "electronic permittivity": 9.58, "refractive index": 3.09, "birefringence": 0.0225}, "details": {"static permittivity": "a mean over directions, with 13.5 along a and 16.2 along c of the calculated I-42m cell", "electronic permittivity": "a mean over directions, with 9.62 along a and 9.48 along c of the calculated I-42m cell", "refractive index": "a mean over directions, with 3.1 along a and 3.08 along c of the calculated I-42m cell"}, "vCPU_hours": 2.0, "longest_run": "r²SCAN DFPT Γ-point phonons, permittivity and Born charges with their ground state (7 atoms, 5×5×5 k-mesh, 8×8×8 non-uniform k-mesh for the field's response in a reduced basis): 7.7 min on 16 vCPUs (Intel Xeon)", "notes_on_the_results": {"notes": ["In r²SCAN, whose gaps are usually too narrow, the least direct gap is only 0.87 eV, so the index and the figures that follow from it may be too large."]}}, {"method": "r²SCAN", "program": "dft", "structure_from": "r²SCAN+D4", "calculation": "the dielectric response", "qualified_as": {"refractive index": "of the electrons alone, at long wavelengths", "birefringence": "of the electrons alone, at long wavelengths; in size"}, "caution": "Some of these results are doubtful; see the notes after them.", "values": {"electronic permittivity": 9.73, "refractive index": 3.12, "birefringence": 0.026}, "details": {"electronic permittivity": "a mean over directions, with 9.78 along a and 9.62 along c of the calculated I-42m cell", "refractive index": "a mean over directions, with 3.13 along a and 3.1 along c of the calculated I-42m cell"}, "vCPU_hours": 0.82, "longest_run": "r²SCAN DFPT permittivity and Born charges with their ground state (7 atoms, 5×5×5 k-mesh, 10×10×10 non-uniform k-mesh for the field's response in a reduced basis): 2.5 min on 16 vCPUs (AMD EPYC)", "time_is_shared_with": ["r²SCAN+D4"], "notes_on_the_results": {"notes": ["In r²SCAN, whose gaps are usually too narrow, the least direct gap is only 0.89 eV, so the index and the figures that follow from it may be too large."]}}, {"method": "r²SCAN with spin–orbit coupling", "program": "dft", "structure_from": "r²SCAN+rVV10", "calculation": "an absorption spectrum with spin–orbit coupling", "qualified_as": {"electronic permittivity": "by independent particles and with the shift to HSE06's gap; a mean over directions", "refractive index": "by independent particles and with the shift to HSE06's gap, at long wavelengths; a mean over directions", "birefringence": "by independent particles and with the shift to HSE06's gap, at long wavelengths; in size"}, "values": {"electronic permittivity": 9.79, "refractive index": 3.13, "birefringence": 0.0243}, "vCPU_hours": 9.1, "longest_run": "r²SCAN+SOC single point with independent-particle optics (7 atoms, 245 k-points, 6,615-point k-mesh for the optics, 86 empty bands): 13 min on 32 vCPUs (AMD EPYC)"}, {"method": "r²SCAN+D3", "program": "dft", "structure_from": "r²SCAN+D3", "calculation": "the dielectric response", "qualified_as": {"refractive index": "of the electrons alone, at long wavelengths", "birefringence": "of the electrons alone, at long wavelengths; in size"}, "caution": "Some of these results are doubtful; see the notes after them.", "values": {"static permittivity": 14.3, "electronic permittivity": 9.78, "refractive index": 3.13, "birefringence": 0.0281}, "details": {"static permittivity": "a mean over directions, with 13.5 along a and 15.9 along c of the calculated I-42m cell", "electronic permittivity": "a mean over directions, with 9.84 along a and 9.67 along c of the calculated I-42m cell", "refractive index": "a mean over directions, with 3.14 along a and 3.11 along c of the calculated I-42m cell"}, "vCPU_hours": 1.9, "longest_run": "r²SCAN+D3 DFPT Γ-point phonons, permittivity and Born charges with their ground state (7 atoms, 5×5×5 k-mesh, 10×10×10 non-uniform k-mesh for the field's response in a reduced basis): 7.3 min on 16 vCPUs (Intel Xeon)", "notes_on_the_results": {"notes": ["In r²SCAN+D3, whose gaps are usually too narrow, the least direct gap is only 0.90 eV, so the index and the figures that follow from it may be too large."]}}, {"method": "r²SCAN+D4", "program": "dft", "structure_from": "r²SCAN+D4", "calculation": "the dielectric response", "caution": "Some of these results are doubtful; see the notes after them.", "values": {"static permittivity": 14.4}, "details": {"static permittivity": "a mean over directions, with 13.5 along a and 16.1 along c of the calculated I-42m cell"}, "vCPU_hours": 0.82, "longest_run": "r²SCAN DFPT permittivity and Born charges with their ground state (7 atoms, 5×5×5 k-mesh, 10×10×10 non-uniform k-mesh for the field's response in a reduced basis): 2.5 min on 16 vCPUs (AMD EPYC)", "time_is_shared_with": ["r²SCAN"], "notes_on_the_results": {"notes": ["In r²SCAN, whose gaps are usually too narrow, the least direct gap is only 0.89 eV, so the index and the figures that follow from it may be too large."]}}, {"method": "r²SCAN+rVV10", "program": "dft", "structure_from": "r²SCAN+rVV10", "calculation": "the dielectric response", "caution": "Some of these results are doubtful; see the notes after them.", "values": {"static permittivity": 14.4}, "details": {"static permittivity": "a mean over directions, with 13.6 along a and 16 along c of the calculated I-42m cell"}, "vCPU_hours": 1.4, "longest_run": "r²SCAN DFPT permittivity and Born charges with their ground state (7 atoms, 5×5×5 k-mesh, 10×10×10 non-uniform k-mesh for the field's response in a reduced basis): 2.6 min on 16 vCPUs (AMD EPYC)", "time_is_shared_with": ["r²SCAN"], "notes_on_the_results": {"notes": ["In r²SCAN, whose gaps are usually too narrow, the least direct gap is only 0.86 eV, so the index and the figures that follow from it may be too large."]}}, {"method": "r²SCAN+rVV10 with independent particles and r²SCAN+rVV10's gap", "program": "dft", "structure_from": "r²SCAN+rVV10", "calculation": "an absorption spectrum", "qualified_as": {"electronic permittivity": "a mean over directions", "refractive index": "at long wavelengths; a mean over directions", "birefringence": "at long wavelengths; in size"}, "values": {"electronic permittivity": 10.5, "refractive index": 3.24, "birefringence": 0.0314}, "vCPU_hours": 0.51, "longest_run": "r²SCAN+rVV10 single point with independent-particle optics (7 atoms, 147 k-points, 43 empty bands): 6.5 min on 4 vCPUs (Intel Xeon)"}], "hybrid functionals": [{"method": "B3LYP", "program": "dft", "structure_from": "B3LYP", "calculation": "the dielectric response", "qualified_as": {"refractive index": "of the electrons alone, at long wavelengths", "birefringence": "of the electrons alone, at long wavelengths; in size"}, "caution": "Some of these results are doubtful; see the notes after them.", "values": {"static permittivity": 14.5, "electronic permittivity": 8.81, "refractive index": 2.97, "birefringence": 0.0062}, "details": {"static permittivity": "a mean over directions, with 13.3 along a and 17 along c of the calculated I-42m cell", "electronic permittivity": "a mean over directions, with 8.82 along a and 8.78 along c of the calculated I-42m cell", "refractive index": "a mean over directions, with 2.97 along a and 2.96 along c of the calculated I-42m cell"}, "vCPU_hours": 190, "longest_run": "B3LYP DFPT permittivity and Born charges with their ground state (7 atoms, 147 k-points): 5.6 h on 32 vCPUs (AMD EPYC)"}, {"method": "HSE06", "program": "dft", "structure_from": "r²SCAN+rVV10", "calculation": "the electrons' response", "qualified_as": {"electronic permittivity": "on the structure from r²SCAN+rVV10", "refractive index": "on the structure from r²SCAN+rVV10, of the electrons alone, at long wavelengths", "birefringence": "on the structure from r²SCAN+rVV10, of the electrons alone, at long wavelengths; in size"}, "caution": "Some of these results are doubtful; see the notes after them.", "values": {"electronic permittivity": 9.2, "refractive index": 3.03, "birefringence": 0.0181}, "details": {"electronic permittivity": "a mean over directions, with 9.23 along a and 9.12 along c of the calculated I-42m cell", "refractive index": "a mean over directions, with 3.04 along a and 3.02 along c of the calculated I-42m cell"}, "vCPU_hours": 20, "longest_run": "HSE06 DFPT permittivity and Born charges with their ground state (7 atoms, 147 k-points): 29 min on 32 vCPUs (AMD EPYC)"}, {"method": "HSE06+D3", "program": "dft", "structure_from": "HSE06+D3", "calculation": "the dielectric response", "qualified_as": {"refractive index": "of the electrons alone, at long wavelengths", "birefringence": "of the electrons alone, at long wavelengths; in size"}, "caution": "Some of these results are doubtful; see the notes after them.", "values": {"static permittivity": 13.2, "electronic permittivity": 9.49, "refractive index": 3.08, "birefringence": 0.024}, "details": {"static permittivity": "a mean over directions, with 12.7 along a and 14.2 along c of the calculated I-42m cell", "electronic permittivity": "a mean over directions, with 9.54 along a and 9.4 along c of the calculated I-42m cell", "refractive index": "a mean over directions, with 3.09 along a and 3.07 along c of the calculated I-42m cell"}, "vCPU_hours": 31, "longest_run": "HSE06 DFPT permittivity and Born charges with their ground state (7 atoms, 147 k-points): 47 min on 32 vCPUs (AMD EPYC)"}, {"method": "PBE0", "program": "dft", "structure_from": "PBE0", "calculation": "the dielectric response", "qualified_as": {"refractive index": "of the electrons alone, at long wavelengths", "birefringence": "of the electrons alone, at long wavelengths; in size"}, "caution": "Some of these results are doubtful; see the notes after them.", "values": {"static permittivity": 13.0, "electronic permittivity": 8.59, "refractive index": 2.93, "birefringence": 0.00529}, "details": {"static permittivity": "a mean over directions, with 12.2 along a and 14.5 along c of the calculated I-42m cell", "electronic permittivity": "a mean over directions, with 8.6 along a and 8.57 along c of the calculated I-42m cell"}, "vCPU_hours": 299, "longest_run": "PBE0 DFPT permittivity and Born charges with their ground state (7 atoms, 147 k-points): 9.1 h on 32 vCPUs (Intel Xeon)"}, {"method": "r²SCAN+rVV10 with independent particles and HSE06's gap", "program": "dft", "structure_from": "r²SCAN+rVV10", "calculation": "an absorption spectrum", "qualified_as": {"electronic permittivity": "a mean over directions", "refractive index": "at long wavelengths; a mean over directions", "birefringence": "at long wavelengths; in size"}, "values": {"electronic permittivity": 9.63, "refractive index": 3.1, "birefringence": 0.0239}, "vCPU_hours": 0.57, "longest_run": "r²SCAN+rVV10 single point with independent-particle optics (7 atoms, 147 k-points, 43 empty bands): 3.9 min on 4 vCPUs (Intel Xeon)"}, {"method": "r²SCAN0", "program": "dft", "structure_from": "r²SCAN0", "calculation": "the dielectric response", "qualified_as": {"refractive index": "of the electrons alone, at long wavelengths", "birefringence": "of the electrons alone, at long wavelengths; in size"}, "caution": "Some of these results are doubtful; see the notes after them.", "values": {"static permittivity": 12.4, "electronic permittivity": 8.09, "refractive index": 2.84, "birefringence": 0.000228}, "details": {"static permittivity": "a mean over directions, with 11.6 along a and 14.1 along c of the calculated I-42m cell"}, "vCPU_hours": 173, "longest_run": "r²SCAN0 DFPT permittivity and Born charges with their ground state (7 atoms, 147 k-points): 5.2 h on 32 vCPUs (AMD EPYC)"}, {"method": "r²SCANh", "program": "dft", "structure_from": "r²SCANh", "calculation": "the dielectric response", "qualified_as": {"refractive index": "of the electrons alone, at long wavelengths", "birefringence": "of the electrons alone, at long wavelengths; in size"}, "caution": "Some of these results are doubtful; see the notes after them.", "values": {"static permittivity": 13.4, "electronic permittivity": 8.82, "refractive index": 2.97, "birefringence": 0.00828}, "details": {"static permittivity": "a mean over directions, with 12.5 along a and 15.2 along c of the calculated I-42m cell", "electronic permittivity": "a mean over directions, with 8.84 along a and 8.79 along c of the calculated I-42m cell"}, "vCPU_hours": 311, "longest_run": "r²SCANh DFPT permittivity and Born charges with their ground state (7 atoms, 147 k-points): 9.5 h on 32 vCPUs (Intel Xeon)"}], "GW and the Bethe–Salpeter equation": [{"method": "r²SCAN+rVV10 with independent particles and G₀W₀'s gap", "program": "dft", "structure_from": "r²SCAN+rVV10", "calculation": "an absorption spectrum", "qualified_as": {"electronic permittivity": "a mean over directions", "refractive index": "at long wavelengths; a mean over directions", "birefringence": "at long wavelengths; in size"}, "notes": ["A shift to G₀W₀'s gap, with no excitons to draw the absorption back down, tends to make the index and its dispersion too low, most where the gap is wide."], "values": {"electronic permittivity": 9.31, "refractive index": 3.05, "birefringence": 0.0216}, "vCPU_hours": 6.6, "longest_run": "G₀W₀@r²SCAN quasiparticle energies with their ground state (7 atoms, 4×4×4 k-mesh, 611 bands, 100 eV screening cutoff): 11 min on 16 vCPUs (Intel Xeon)"}]}, "without_a_value": [{"methods": ["a repeat of the dielectric response, on r²SCAN+rVV10"], "why": "It ran, and gave no value of this that we count."}, {"methods": ["the dielectric response, on HSE06"], "why": "It ran, and gave no value of this that we count. Its report says: This tool's values are printed only as calculated, and are too unsure to count as results. The response to a field didn't converge with the k-points of our usual mesh, and a run on a finer one gave no result. "}, {"methods": ["the dielectric response, on HSEsol"], "why": "It ran, and gave no value of this that we count. Its report says: This tool's values are printed only as calculated, and are too unsure to count as results. The response to a field didn't converge with the k-points of our usual mesh, and no finer one was run."}, {"methods": ["the dielectric response, on BLYP"], "why": "It ran, and gave no value of this that we count. Its report says: This tool's values are printed only as calculated, and are too unsure to count as results. In BLYP the least direct gap is only 0.29 eV, which is under the limit that we set for relying on the response to a field."}], "notes_on_the_results": {"notes": ["The starting structure is a guess, made by ordering Hg and In as in a defect stannite, in the cell of an entry of the Crystallography Open Database, with 7 atoms in the primitive cell."], "notes_on_several_methods": [{"methods": ["LDA", "PBE", "revPBE", "RPBE", "PBE+D3", "r²SCAN, on the structure from r²SCAN", "r²SCAN+D3"], "note": "The k-mesh may be coarse for the vibrations. It wasn't refined further, since a small error in their forces would change the static permittivity by under 4%."}, {"methods": ["B3LYP", "HSE06", "HSE06+D3", "PBE0", "r²SCAN0", "r²SCANh"], "note": "The field's k-mesh was a little too coarse. So the response is corrected by two thirds of the change that r²SCAN shows from that mesh to a converged one, since HSE06's electronic permittivity changed by about that share in our tests."}]}}